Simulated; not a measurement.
{"formula": "Ba4Au3Ge20", "space_group": "Pm-3n", "property": "sound speeds, the Debye temperature, and rough estimates of the thermal conductivity", "method": {"name": "Christoffel's equation for sound, starting from the crystal as relaxed in RPBE", "program": "dft", "run_in": "RPBE", "by_quantity": ["Debye temperature, longitudinal speed of sound, transverse speed of sound: RPBE, from the elastic constants"], "in_general": "The elastic constants, from strained cells in the ground state's own method, give the speeds and the Debye temperature. Cahill's model gives the conductivity of a glass, and Slack's formula a rough one for the crystal, with no scattering calculated and the anharmonicity guessed from Poisson's ratio. In our test on 51 measured crystals, with r²SCAN's elastic constants, Slack's was typically off by a factor of 2.6, either way. The ground state's own program gives the stresses. Our own scripts fit the elastic constants to them, and apply the published formulas."}, "caution": "Some of these results are doubtful; see the notes after them.", "structure": {"cell": {"a": 11.086}, "sites": [["Ba", "2a", 0, 0, 0], ["Ba", "6c", 0.25, 0, 0.5], ["Au", "6d", 0.25, 0.5, 0], ["Ge", "16i", 0.183, 0.183, 0.183], ["Ge", "24k", 0, 0.1167, 0.3088]], "relaxed_in": "RPBE", "starting_structure": "a calculated one from the Materials Project"}, "values": {"longitudinal_sound_speed_of_a_polycrystal_in_km/s": 3.51, "shear_sound_speed_of_a_polycrystal_in_km/s": 1.81, "Debye_mean_of_the_sound_speeds_in_km/s": 2.02, "highest_sound_speed_in_any_direction_in_km/s": 3.61, "lowest_sound_speed_in_any_direction_in_km/s": 1.62, "acoustic_impedance_of_a_polycrystal_in_MRayl": 22.2, "Debye_temperature_from_the_elastic_constants_in_K": 205, "least_lattice_thermal_conductivity_at_300_K_by_Cahill's_model_in_W/(m_K)": 0.44, "lattice_thermal_conductivity_at_300_K_by_Slack's_formula_in_W/(m_K)": null}, "notes_on_the_results": {"notes": ["Sound, from the elastic constants by the DFT code's RPBE: in a polycrystal 3.51 km/s lengthwise and 1.81 in shear, from a bulk modulus of 50.6 GPa, a shear modulus of 20.6 GPa and a density of 6.32 g/cm³. Its acoustic impedance is 22.2 MRayl.", "The three waves' speeds in km/s are 3.39, 1.94 and 1.94 along a. Over all directions they range from 1.62 to 3.61.", "Debye temperature: 205 K, from a mean speed of 2.02 km/s, which is over the single crystal's directions and weights the slowest waves most.", "Cahill's model gives 0.44 W/(m K) at 300 K for the conductivity that its lattice would have as a glass, which is roughly the least that it could have.", "In RPBE it is a metal, whose electrons carry and scatter heat, so Slack's estimate is left out.", "A strain moves atoms by up to 0.13 Å, so a constant may depend on the strain's size."]}, "run_times": {"this_calculation": ["RPBE relaxation in a fixed cell for the elastic constants, 7 runs (54 atoms, 6×6×6 k-mesh): from 2.9 min (2 steps) to 55 min (9 steps) on 16 vCPUs, summing to 2.9 h.", "RPBE single point for the elastic constants (54 atoms, 6×6×6 k-mesh): 2.3 min on 16 vCPUs (Intel Xeon).", "Together these used 48 vCPU-hours."]}}